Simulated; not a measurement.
{"formula": "ZnV2O6", "space_group": "C2/m", "property": "point defect", "of": {"defect": "Si on V's site"}, "method": {"name": "r²SCAN supercell at one k-point, searched from several starting structures in PBEsol, relaxed in VASP, given its energies by single points in our DFT code, corrected for its size, and set against HSE06's band edges", "program": "VASP 6.6.1 for the supercells' structures, with our DFT code for their energies, our DFT code for the band edges and the permittivity, and pydefect 0.10.1 for the correction", "known_error": "Twenty-four acceptors' levels were 0.26 eV from measured ones on average, and mostly too deep; formation energies were 0.5 eV off for Schottky and Frenkel pairs, nearly all in halides, and a like calculation of neutral oxygen vacancies was 0.8 eV off. All those tests but the oxygen vacancies' had VASP's energies for the supercells, and not our DFT code's. The cells weren't relaxed again in our DFT code, which would usually change the energies only slightly. A capture's relaxation and emission peak are more sensitive to that."}, "notes": ["Charges from +3 to −1 were calculated, in a supercell of 72 atoms whose images lie 9.6 Å apart. There, at one mean-value k-point, away from Γ, VASP relaxed 14 defect structures with PBEsol, and then, with r²SCAN, the best at each charge that the defect held. A relaxation stops, often at its first step in the second functional, once it is predicted to gain under 4 meV more in the first or 8 meV in the second, and that gain is counted. One that runs out of steps may have up to 50 meV left. The size correction (after Kumagai and Oba) uses a static permittivity of 10 to 27 by axis.", "O₂ is taken as no richer than at 1000 K and 1 bar, and all else is at 0 K.", "Its structure at a charge of +1 isn't described here, and may differ by bonds that are broken or made. Only the nearest neighbours are listed, so longer bonds may be left out. In such a compound of V, HSE06's gap may be too wide as well as too narrow, and the levels' depths err with it. The edges' error also passes into the formation energies of charged states, and of those with a shallow or localised carrier.", "The remaining notes are on the crystal's structure and ground state.", "A measured crystal that otherwise matches it is reported with a distortion to a lower symmetry, which the calculated one lacks.", "In our tests on thirteen oxides of pentavalent V, the gap in r²SCAN was from 13% narrower than the measured one to 30% wider, and more often wider."], "caution": "Some of these results are doubtful; see the notes after them.", "values": {"host_band_gap_eV": 3.82, "stable_charges": null, "transition_levels": [{"charges": "+2/+1", "above_valence_band_eV": null, "below_conduction_band_eV": null}, {"charges": "+1/0", "above_valence_band_eV": null, "below_conduction_band_eV": null}, {"charges": "0/-1", "above_valence_band_eV": null, "below_conduction_band_eV": null}], "formation_energy_with_fermi_level_at_valence_band_top_eV": {"+2": 0.36, "+1": null, "0": 2.64, "-1": 3.93}, "formation_energy_with_fermi_level_in_mid_gap_eV": 2.02, "growth_for_these_energies": {"favours_the_defect": "most", "chemical_potentials_from_elements_at_0_K_eV": {"Si": -6.86, "V": -5.92}, "in_equilibrium_with": ["the phases into which the crystal would decompose, in its place", "O₂ gas at 1000 K and 1 bar", "solid Zn₂V₂O₇ from the Materials Project", "solid SiO₂ from the Materials Project"]}, "unpaired_electrons": {"+2": 1, "+1": null, "0": 1, "-1": 0}, "capture_of_a_carrier": {"charge_before": 0, "captures": "electron", "zero_phonon_line_eV": 2.53, "relaxation_energy_eV": null, "mean_phonon_energy_meV": null, "huang_rhys_factor": null, "classical_barrier_to_nonradiative_capture_eV": null, "emission_peak_if_radiative_eV": null, "emission_width_at_300_K_eV": null}}, "structure": {"cell": {"a": 9.265, "b": 3.477, "c": 6.633, "beta": 110.34}, "sites": [["Zn", "2a", 0, 0, 0], ["V", "4i", 0.1958, 0, 0.6607], ["O", "4i", 0.0379, 0, 0.7276], ["O", "4i", 0.3059, 0, 0.4325], ["O", "4i", 0.3458, 0, 0.8888]], "relaxed_in": "r²SCAN", "starting_structure": "a measured one from the Crystallography Open Database"}, "ground_state": {"method": "r²SCAN", "program": "our DFT code", "energy_above_hull_meV_per_atom": 4, "magnetic_order": "none"}, "notes_on_the_results": {"notes": ["Aligned by the mean electrostatic potential, HSE06's valence-band top lies 0.71 eV below r²SCAN's, and its conduction-band bottom 0.53 eV above r²SCAN's, whose gap is 2.58 eV with the supercell's settings. Unless it is said below, a deep level stays put while those edges move, so its depth changes by that edge's shift.", "The formation energies and levels are from single points in our DFT code with r²SCAN, at the same k-point, on the structures that VASP relaxed: the perfect cell's and the defect's at charges of +3, +2, +1, 0 and −1. The elements' energies are our DFT code's too, as the chemical potentials are. The structures, the spins, the orbitals that decide which states count and the relaxation that follows a capture are VASP's. So are r²SCAN's own gap and band edges above, and the energy by which the perfect crystal traps a carrier, which therefore compares only roughly with the energies here.", "At a charge of −1, it has 5 O at 1.65 to 1.88 Å, where V had 4 O at 1.66 to 1.84 Å. At a charge of 0, with one unpaired electron and 72% of the atoms' spin on one O, it has 5 O at 1.62 to 1.78 Å, where V had 4 O at 1.66 to 1.84 Å. At a charge of +2, with one unpaired electron and 90% of the atoms' spin on two O, it has 6 O at 1.70 to 1.90 Å, where V had 4 O at 1.66 to 1.84 Å, and lies 0.8 Å off the site, and one O atom has moved 0.8 Å towards the defect's site.", "These energies put the crystal 5 meV per atom above its competing phases of other formulas, which is within the functional's error, so it is taken as level with them, which narrows the chemical potentials' range or fixes them.", "At a charge of 0 the defect can capture an electron from the conduction-band bottom, which frees 2.53 eV. The energy that the atoms then give to phonons is too sensitive to the small forces that were left on the initial structure, so it isn't given, and nor is what follows from it. Any error in HSE06's gap passes into these energies. The electron is taken from its band's edge, though by this method it first traps itself in this crystal, by 0.42 eV, which would lower the zero-phonon line by as much.", "The closed shell at a charge of +1 came out unstable beside a stable open one, from whose structure it wasn't started. So a lower form or spin of it may have been missed, and its energy and levels aren't settled.", "With two or more holes, this defect may have a lower structure than the search found, since two O atoms can then bond, and not every pair was tried. So the values that this is likeliest to change aren't given, and the others are for the structures that were found.", "The remaining notes are on the crystal's structure and ground state.", "The crystal's relaxation began in space group C2 with 9 atoms in the primitive cell, and ended within 0.03 Å of the higher symmetry of space group C2/m."]}, "run_times": {"this_property": ["Our DFT code, r²SCAN single point, 7 runs: from 6 s (9 atoms, 108 k-points) to 56 s (72 atoms, 1 k-point, spin-polarised) on 4 vCPUs, summing to 3.8 min.", "Our DFT code, HSE06 single point with band energies (9 atoms, 108 k-points, bands at 5 k-points): 45 s on 16 vCPUs (AMD EPYC).", "Our DFT code, r²SCAN single point with band energies (9 atoms, 240 k-points, bands at 4 k-points): 20 s on 4 vCPUs (Intel Xeon).", "Our DFT code, r²SCAN DFPT Γ-point phonons, permittivity and Born charges with their ground state (9 atoms, 144 k-points, further k-points of its own for the field's response): 17 s on 16 vCPUs (AMD EPYC).", "pydefect, finite-size charge corrections, 17 runs: 2 to 3 s each on 4 vCPUs, summing to 40 s.", "Its runs, timed or not, include those on the perfect crystal, and any on an element, but not those behind its hull of competing phases."]}}